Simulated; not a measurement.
{"material": "amorphous SiO₂/largely crystalline HfO₂ with an oxide layer of 50% La and 50% Lu", "family": "dipole layers between amorphous silica and largely crystalline hafnia", "design": {"dopant": "La", "codopant": "Lu", "share": 50}, "added_cations_1e14_per_cm2": {"La": 3.63, "Lu": 3.63}, "method": "Learned potentials made this structure. NEP89 quenched the two films, and PET-MAD relaxed them, and then, with every mass set to 25 u, melted the middle of the stack at 5000 K, held it at 3200 K for 4.5 ps, cooled it to 1400 K in 9 ps and then to 100 K, and relaxed it. r²SCAN at 500 eV (PAW, Γ point, dipole correction) then relaxed it for up to 12 steps, towards 0.12 eV/Å. Atoms tagged 0 stayed where the potentials put them, and those tagged 2 moved as one body. The undoped stacks' and crystalline oxides' values were calculated beforehand in the DFT code, with the same PAW files. A threshold shift is the vacuum step of a blank, which is the same stack with a layer of HfO₂, less this stack's.", "check_against_measurements": "This method missed its check: for six elements, differences between mean shifts were 0.32 V off, where 0.25 was allowed and predicting no change gives 0.44. That supports a large change's direction, and not its size. The other quantities are unchecked. No measured shift was compared for Lu.", "limits": "There is no silicon channel, gate metal or fixed charge, and the layer was put at the interface by hand. The potentials have no explicit long-range electrostatics. PET-MAD's energies favour large dipoles more than r²SCAN's do, so it probably exaggerates differences between layers. The slab's free faces can set its gap. The melt's height is fixed by an assumed volume for each oxide, which the added thickness mostly repeats.", "note": "This is one small glass. Its step scatters from glass to glass by 0.6 to 1.2 V, depending on the layer, so only the mean of many is a prediction. A state's shares are as the DFT code divides it among the atoms, and another division would give other shares.", "zero_of_the_shifts": "The blank only adds HfO₂ to HfO₂, which should shift nothing, yet its vacuum step lies 0.26 ± 0.05 V from that of the stack with no layer, for an unknown cause. So the zero of these shifts is unsure by about that much, and those from the blank were mostly more negative than the measured ones.", "threshold_shift_of_all_cells_V": {"mean": -0.413, "standard_error": 0.068, "cells": 128, "mean_from_the_stack_with_no_layer": -0.148}, "r2SCAN": {"vacuum_step_hafnia_less_silica_eV": 0.071, "slab_gap_eV": 3.747, "highest_filled_state_shares": {"O": 0.95, "Si": 0.0, "Hf": 0.05, "La": 0.0, "Lu": 0.0}, "lowest_empty_state_shares": {"O": 0.42, "Si": 0.02, "Hf": 0.27, "La": 0.27, "Lu": 0.02}, "threshold_shift_V": -0.819, "largest_force_left_eV_per_angstrom": 0.073, "dopants": {"La": {"effective_coordination_number": 5.98, "oxygen_bond_angstrom": 2.473, "share_of_its_oxygens_on_Si": 0.36, "share_of_its_oxygens_on_Hf": 0.59}, "Lu": {"effective_coordination_number": 4.66, "oxygen_bond_angstrom": 2.152, "share_of_its_oxygens_on_Si": 0.5, "share_of_its_oxygens_on_Hf": 0.38}}, "Si_O_Si_bridges": 43, "oxygens_on_one_Si": 10, "O_O_bonds": 0}, "structure_from_the_learned_potentials": {"cell_angstrom": [10.5, 10.5, 29.0], "elements": "O Si Si O Si Si O O O O O O O O Si Si O Si O O Si O Si O O O O O O O O O Si Si Si Si O Si O O O O O O O O O Si Si Si O O Si O Si Si Si O O Si O Si O O O O O O O O Si O O O O Hf O Hf Hf O O Hf O O Hf O O O O O O O O O Hf O O O O Hf Hf O Hf Hf Hf O O Hf O Hf O O Hf Hf Hf O Hf O Hf Hf O Hf O O O O O O O O O O O O Hf O O Hf O O Hf Hf O O O O La La Lu O O O O O Lu O La La O Lu O O O Lu", "tags": "00111101010010011110101010000111100000111001111110000100010111100000100121211221211121122222111212121221122221222221121211111112212111122221121211111111111111111111", "positions_angstrom": [[3.792, 8.636, 7.564], [7.759, 6.128, 5.831], [8.716, 0.944, 8.591], [4.545, 9.49, 12.392], [10.194, 8.863, 8.592], [0.915, 9.426, 11.464], [2.529, 9.743, 5.635], [4.182, 5.148, 9.769], [0.84, 8.974, 7.438], [9.652, 7.378, 8.781], [9.82, 1.981, 7.967], [0.315, 0.647, 5.947], [0.265, 9.37, 9.997], [5.934, 2.507, 5.541], [5.158, 8.145, 8.305], [3.818, 10.479, 13.562], [8.464, 4.36, 12.223], [3.198, 0.897, 9.04], [3.376, 1.365, 12.754], [5.305, 6.587, 7.923], [7.386, 0.402, 11.186], [7.894, 6.068, 7.442], [4.784, 5.619, 11.203], [7.062, 10.428, 5.495], [6.476, 5.694, 11.2], [6.581, 5.103, 5.383], [7.075, 1.338, 7.693], [5.059, 8.904, 5.258], [7.426, 7.683, 5.422], [5.086, 8.354, 9.881], [2.29, 8.542, 11.508], [6.202, 0.355, 10.032], [8.128, 5.533, 11.151], [0.003, 4.905, 5.97], [1.467, 10.311, 6.72], [2.9, 5.617, 5.764], [6.392, 8.9, 7.563], [5.436, 4.038, 5.848], [1.463, 3.054, 12.389], [4.1, 7.043, 11.579], [6.19, 2.962, 10.011], [0.161, 3.307, 5.817], [8.515, 2.015, 5.644], [8.88, 6.901, 11.522], [1.124, 0.488, 11.804], [8.567, 1.102, 10.162], [2.679, 1.981, 10.177], [9.753, 7.309, 12.878], [5.934, 1.678, 9.147], [7.073, 1.446, 6.074], [10.377, 5.223, 7.569], [4.625, 1.343, 8.272], [3.629, 8.592, 5.928], [8.689, 5.056, 9.708], [6.535, 8.962, 5.924], [9.963, 1.967, 6.347], [4.356, 5.309, 8.188], [7.07, 1.416, 12.375], [9.2, 5.596, 5.249], [2.123, 1.765, 11.707], [3.352, 10.071, 9.952], [3.887, 8.787, 10.958], [9.019, 9.931, 8.137], [1.372, 5.433, 5.296], [4.016, 4.548, 5.177], [2.956, 5.472, 7.39], [5.168, 4.098, 7.464], [2.117, 0.875, 7.793], [0.444, 6.225, 13.113], [3.246, 7.139, 5.356], [9.157, 5.873, 8.422], [4.728, 0.541, 14.783], [4.243, 7.46, 23.823], [9.333, 3.451, 15.006], [0.746, 10.275, 23.778], [6.22, 10.278, 19.625], [2.258, 10.179, 18.106], [0.745, 3.655, 22.288], [4.246, 8.906, 22.301], [4.358, 9.132, 20.095], [5.997, 5.07, 21.806], [2.042, 5.565, 16.589], [7.737, 4.044, 20.096], [4.526, 8.447, 16.966], [4.244, 3.654, 22.29], [7.088, 9.63, 17.915], [9.059, 3.026, 17.704], [5.997, 10.32, 21.816], [0.744, 5.02, 23.763], [7.743, 10.274, 23.778], [7.747, 5.021, 23.763], [2.495, 5.068, 21.807], [2.023, 1.649, 16.061], [7.247, 1.239, 16.432], [1.41, 0.266, 19.813], [7.742, 2.216, 23.819], [4.951, 0.658, 18.029], [7.742, 7.461, 23.822], [2.624, 9.59, 14.205], [5.994, 6.316, 23.393], [9.448, 8.168, 19.475], [4.243, 2.214, 23.821], [0.745, 8.908, 22.303], [3.253, 1.593, 17.649], [5.929, 10.237, 16.346], [2.496, 2.54, 22.006], [9.495, 7.794, 22.012], [7.745, 8.907, 22.302], [9.494, 10.32, 21.822], [6.015, 4.838, 19.452], [5.994, 7.793, 22.01], [2.494, 10.321, 21.819], [9.494, 6.315, 23.393], [9.493, 1.073, 23.402], [2.494, 6.316, 23.393], [9.362, 6.282, 18.917], [9.536, 4.343, 19.24], [0.745, 2.216, 23.818], [8.7, 0.668, 17.953], [5.994, 1.069, 23.4], [6.018, 3.541, 14.454], [2.487, 4.172, 19.348], [10.492, 8.753, 12.613], [6.726, 8.864, 15.243], [10.297, 1.038, 19.21], [2.457, 2.013, 19.385], [7.44, 1.238, 19.456], [9.494, 2.541, 22.008], [4.249, 10.272, 23.775], [5.41, 6.676, 18.951], [4.246, 5.02, 23.764], [2.64, 6.162, 18.555], [0.703, 3.848, 20.215], [9.995, 0.944, 16.315], [3.868, 7.842, 18.699], [9.496, 5.068, 21.806], [5.993, 2.541, 22.007], [7.744, 3.656, 22.289], [2.495, 7.794, 22.011], [4.357, 3.921, 20.081], [0.2, 2.835, 16.344], [2.495, 1.071, 23.401], [7.726, 8.878, 20.212], [0.745, 7.461, 23.822], [9.713, 9.247, 17.868], [1.538, 7.316, 15.898], [5.904, 6.678, 16.083], [3.714, 3.405, 14.422], [7.412, 3.247, 16.061], [0.739, 8.838, 20.174], [5.276, 7.041, 13.994], [0.783, 4.319, 17.752], [1.373, 4.205, 15.128], [8.626, 7.384, 14.004], [10.448, 4.192, 13.338], [6.486, 4.572, 17.516], [0.976, 9.692, 16.128], [2.966, 7.253, 13.757], [3.321, 3.628, 17.509], [6.496, 3.359, 12.283], [3.717, 5.567, 15.518], [7.682, 9.45, 11.708], [4.469, 4.466, 12.3], [6.841, 8.307, 13.252]]}, "structure_after_r2SCAN": {"cell_angstrom": [10.5, 10.5, 29.0], "elements": "O Si Si O Si Si O O O O O O O O Si Si O Si O O Si O Si O O O O O O O O O Si Si Si Si O Si O O O O O O O O O Si Si Si O O Si O Si Si Si O O Si O Si O O O O O O O O Si O O O O Hf O Hf Hf O O Hf O O Hf O O O O O O O O O Hf O O O O Hf Hf O Hf Hf Hf O O Hf O Hf O O Hf Hf Hf O Hf O Hf Hf O Hf O O O O O O O O O O O O Hf O O Hf O O Hf Hf O O O O La La Lu O O O O O Lu O La La O Lu O O O Lu", "tags": "00111101010010011110101010000111100000111001111110000100010111100000100121211221211121122222111212121221122221222221121211111112212111122221121211111111111111111111", "positions_angstrom": [[3.792, 8.636, 7.564], [7.759, 6.128, 5.831], [8.725, 0.943, 8.595], [4.557, 9.447, 12.343], [10.183, 8.863, 8.582], [0.916, 9.394, 11.439], [2.529, 9.743, 5.635], [4.14, 5.089, 9.74], [0.84, 8.974, 7.438], [9.64, 7.379, 8.775], [9.82, 1.981, 7.967], [0.315, 0.647, 5.947], [0.24, 9.365, 9.986], [5.934, 2.507, 5.541], [5.158, 8.145, 8.305], [3.783, 10.431, 13.478], [8.392, 4.344, 12.168], [3.205, 0.888, 9.019], [3.385, 1.304, 12.637], [5.305, 6.587, 7.923], [7.41, 0.396, 11.165], [7.894, 6.068, 7.442], [4.749, 5.58, 11.16], [7.062, 10.428, 5.495], [6.435, 5.696, 11.092], [6.581, 5.103, 5.383], [7.075, 1.338, 7.693], [5.059, 8.904, 5.258], [7.426, 7.683, 5.422], [5.124, 8.386, 9.87], [2.285, 8.517, 11.429], [6.233, 0.346, 10.002], [8.072, 5.512, 11.106], [0.003, 4.905, 5.97], [1.467, 10.311, 6.72], [2.9, 5.617, 5.764], [6.392, 8.9, 7.563], [5.436, 4.038, 5.848], [1.474, 3.018, 12.277], [4.063, 7.017, 11.448], [6.194, 2.96, 9.977], [0.161, 3.307, 5.817], [8.515, 2.015, 5.644], [8.754, 6.911, 11.53], [1.108, 0.459, 11.768], [8.59, 1.124, 10.16], [2.67, 1.978, 10.118], [9.794, 7.235, 12.82], [5.941, 1.667, 9.132], [7.073, 1.446, 6.074], [10.377, 5.223, 7.569], [4.625, 1.343, 8.272], [3.629, 8.592, 5.928], [8.71, 5.041, 9.699], [6.535, 8.962, 5.924], [9.963, 1.967, 6.347], [4.356, 5.309, 8.188], [7.052, 1.39, 12.351], [9.2, 5.596, 5.249], [2.12, 1.722, 11.632], [3.36, 10.062, 9.918], [3.883, 8.773, 10.915], [9.013, 9.935, 8.122], [1.372, 5.433, 5.296], [4.016, 4.548, 5.177], [2.956, 5.472, 7.39], [5.168, 4.098, 7.464], [2.117, 0.875, 7.793], [0.474, 6.139, 12.865], [3.246, 7.139, 5.356], [9.157, 5.873, 8.422], [4.567, 0.561, 14.762], [4.229, 7.211, 23.459], [9.298, 3.318, 14.778], [0.732, 10.025, 23.414], [6.198, 10.032, 19.308], [2.271, 9.887, 17.73], [0.731, 3.405, 21.924], [4.232, 8.657, 21.937], [4.311, 8.893, 19.748], [5.983, 4.82, 21.442], [1.918, 5.47, 16.336], [7.7, 3.846, 19.764], [4.503, 8.286, 16.611], [4.23, 3.404, 21.926], [7.068, 9.389, 17.587], [9.055, 2.816, 17.466], [5.983, 10.07, 21.452], [0.73, 4.77, 23.399], [7.729, 10.024, 23.413], [7.733, 4.772, 23.399], [2.481, 4.819, 21.443], [1.892, 1.448, 15.744], [7.195, 1.081, 16.198], [1.454, 0.009, 19.452], [7.728, 1.967, 23.455], [4.937, 0.427, 17.796], [7.728, 7.211, 23.458], [2.6, 9.502, 14.049], [5.98, 6.067, 23.029], [9.446, 7.951, 19.147], [4.229, 1.965, 23.457], [0.731, 8.658, 21.939], [3.244, 1.29, 17.243], [5.913, 10.064, 16.089], [2.482, 2.29, 21.642], [9.481, 7.544, 21.647], [7.731, 8.658, 21.938], [9.48, 10.07, 21.457], [5.984, 4.71, 19.17], [5.98, 7.544, 21.646], [2.48, 10.071, 21.455], [9.48, 6.065, 23.029], [9.479, 0.823, 23.038], [2.48, 6.066, 23.029], [9.371, 6.074, 18.584], [9.526, 4.151, 18.985], [0.731, 1.967, 23.454], [8.666, 0.454, 17.665], [5.98, 0.819, 23.036], [5.96, 3.464, 14.351], [2.479, 3.892, 18.963], [10.502, 8.704, 12.591], [6.674, 8.784, 14.88], [10.353, 0.776, 18.824], [2.479, 1.753, 18.977], [7.448, 0.97, 19.187], [9.48, 2.292, 21.644], [4.235, 10.023, 23.411], [5.316, 6.513, 18.573], [4.232, 4.77, 23.399], [2.609, 5.936, 18.246], [0.715, 3.575, 19.87], [9.862, 0.787, 15.973], [3.757, 7.688, 18.318], [9.482, 4.819, 21.442], [5.979, 2.291, 21.643], [7.729, 3.406, 21.925], [2.481, 7.545, 21.647], [4.354, 3.709, 19.702], [0.163, 2.642, 16.09], [2.481, 0.821, 23.037], [7.704, 8.607, 19.857], [0.731, 7.211, 23.458], [9.643, 9.021, 17.532], [1.441, 7.202, 15.633], [5.955, 6.515, 15.901], [3.648, 3.292, 14.38], [7.425, 3.088, 15.856], [0.758, 8.591, 19.804], [5.38, 6.789, 13.75], [0.772, 4.121, 17.478], [1.319, 4.094, 14.898], [8.734, 7.273, 14.006], [10.434, 4.114, 13.169], [6.528, 4.48, 17.242], [0.792, 9.534, 15.762], [3.062, 7.17, 13.654], [3.333, 3.331, 17.083], [6.445, 3.329, 12.248], [3.649, 5.517, 15.362], [7.757, 9.441, 11.628], [4.428, 4.432, 12.237], [6.94, 8.061, 12.99]]}, "run_times": ["melt and quench of 2 cells with the learned potential PET-MAD, 64 runs (164 atoms): 2,017 to 5,329 s each on 4 vCPUs (AMD EPYC, Intel Xeon).", "r²SCAN relaxation, 128 runs (164 atoms): 129 to 757 s each on 16 vCPUs (AMD EPYC, Intel Xeon).", "HSE06 single point, 4 runs (164 atoms): 446 to 732 s each on 16 vCPUs (AMD EPYC, Intel Xeon)."]}